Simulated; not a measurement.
{"step": "SiH3SiH2* → SiH3* + SiH2*", "covered_by": "Si*, 8 in the cell, or 8.2 a nm²", "face": "CsCl-type RuSi(110)", "about": "Part of a network of reactions for the thermal atomic layer deposition of RuSi on itself. The slab was cut from the crystal at rev-vdW-DF2's lattice (a = 2.931 Å), and is 6.3 Å thick, with its lowest 50% of atoms held and Ru and Si outermost. In rev-vdW-DF2 it had the lowest surface energy of 8 endings of 5 low-index faces that aren't polar, each in its smallest cell, at chemical potentials midway between those of the film's equilibria with its two neighbouring solids. In rev-vdW-DF2's tests of this slab with Cl, CO and an adatom, a finer k-mesh than the energies' moved an energy of adsorption by up to 0.03 eV (1.5%), a wider cell (where the site was the same) by 0.02 eV (1.1%), and more held layers by 0.04 eV (2.2%), where the percentages are of those energies' mean size. The film is taken to be this form of the crystal, though it may grow in another, or be amorphous.", "method": "Plane-wave PAW DFT in our DFT code. rev-vdW-DF2 made the structures and vibrations, from starts that learned potentials proposed, and r²SCAN+rVV10, optB88-vdW and RPBE are single points on those structures. optB88-vdW is close kin to rev-vdW-DF2, so their agreement shows little. RPBE has no dispersion, so it binds large fragments too weakly, to the slab and to each other. A star marks what is adsorbed. Energies are electronic, with no zero-point energy unless they say so. PET-MAD ran with D3 dispersion. The slab is Ru32Si32, with its lowest 32 atoms held, in a cell of 0.97 nm² by 25 Å, with a dipole correction. Its k-mesh is 2×2 shifted for structures and 3×3 for energies, which are extrapolated from a Gaussian smearing of 0.2 eV. Each energy had a search for lower electronic states. rev-vdW-DF2's also tested for a magnet, and the other methods have spin only where it found one. In a bond or a structure the slab's atoms are marked (s) and the layer's (l), and z is from the slab's highest atom under the layer alone. Atoms count as bonded within 1.22 times the sum of their covalent radii plus 0.1 Å, and hollows of different stacking aren't told apart. Wavenumbers are with the slab held still, so by the reduced mass the stretch of a bond to one of its atoms is too low, by up to about half where that atom is much the lighter. The layer is held still too, so the stretch of a heavy atom's bond to one of its light atoms can be several times too low. The layer serves as the surface. Its atoms stay near their places in the lowest arrangement found in which all touch the slab, and none of the slab's moves by over about 1.8 Å. Each energy is taken against that layer alone. Whatever the equation names is added to the whole layer. Whether such a layer would form, or last at a process's temperature, isn't tested here. Each reactant and product is at its lowest found, in a cell of its own with the whole layer.", "the_layer_alone_in_rev-vdW-DF2": {"copies_by_their_bonds": {"Si to 2 Ru and 1 Si": 4, "Si to 1 Ru and 1 Si": 4}, "contacts_of_bonding_length_between_copies": {"Si–Si": 10}}, "search": "The learned potential PET-MAD began 18 scans and 40 guesses with the bonds half made, and refined the lowest. DFT tried 2 of its lowest paths, and a lower one may exist. Moves between sites are taken to be faster than the step.", "known_errors": ["Against 15 barriers of small molecules on Ru, Rh, Ir and NiAl, derived from measurements (three are those of functionals that match molecular beams, one of them RPBE), the mean absolute error was 0.41 eV (46% of the mean size) in rev-vdW-DF2, 0.50 (55%) in r²SCAN+rVV10, 0.35 (39%) in optB88-vdW and 0.16 (18%) in RPBE. On average rev-vdW-DF2 put the 7 from the gas 0.56 eV (77%) too low, the 5 splittings on the surface 0.29 eV (31%) too low and the 3 recombinations 0.28 eV (22%) too high. In rev-vdW-DF2, 29 differences between them of over 0.2 eV (0.87 on average) were 58% off, and 86% had the right sign. So rev-vdW-DF2 missed our pass mark (0.2 eV and 25%, with differences under 50% off and 85% right in sign). RPBE met it. Trends between faces are barely tested. No measured case had a halogen, a precursor or a large ligand, or was on Mo or a silicide.", "That check is of clean faces. Among spectators only two values were checked, water's binding among O on Ru and CO's barrier to burning among O on Rh (with 0.44 of a layer, against the measured 0.5), and the mean absolute error was 0.18 eV (20% of the mean size) in rev-vdW-DF2, 0.33 (37%) in r²SCAN+rVV10, 0.18 (21%) in optB88-vdW and 0.27 (30%) in RPBE. These are too few for a pass.", "A lower arrangement may exist. A fragment that is no step's reactant has seldom had such a start.", "Of 161 random states and tops on covered faces, a search twice as long from another seed found one lower by over 0.1 eV for 29 (18%), by 1.12 eV at most, and only a higher one for 25. It found one for 1 of the 2 that had none.", "In 14 random cases with no spin in the narrower cells, VASP's r²SCAN+rVV10 gave the saddles' heights over their two ends within 0.008 eV of this program's on average (1.0% of their mean size), and 0.04 eV at worst."], "outcome": "The top is a saddle that was converged on DFT's forces, with a negative curvature along its mode. DFT relaxations from its two sides gave the structures before and after it. Those could stop at 0.05 eV/Å, so either may be a shelf and no true minimum.", "top_above_the_reactants_eV": {"covered": {"rev-vdW-DF2": 0.14, "r²SCAN+rVV10": 0.24, "optB88-vdW": 0.37, "RPBE": 0.57, "range": "0.43 eV, 130% of their mean size (0.23 eV without RPBE)"}, "clean": {"rev-vdW-DF2": 0.89, "r²SCAN+rVV10": 0.99, "optB88-vdW": 0.84, "RPBE": 0.9}}, "top_above_the_products_eV": {"covered": {"rev-vdW-DF2": 1.11, "r²SCAN+rVV10": 1.24, "optB88-vdW": 1.21, "RPBE": 1.43, "range": "0.32 eV, 26% of their mean size (0.13 eV without RPBE)"}, "clean": {"rev-vdW-DF2": 0.66, "r²SCAN+rVV10": 0.71, "optB88-vdW": 0.64, "RPBE": 0.69}}, "reaction_energy_eV": {"covered": {"rev-vdW-DF2": -0.97, "r²SCAN+rVV10": -1.0, "optB88-vdW": -0.84, "RPBE": -0.86, "range": "0.16 eV, 17% of their mean size (0.16 eV without RPBE)", "signs": "agree"}, "clean": {"rev-vdW-DF2": 0.23, "r²SCAN+rVV10": 0.28, "optB88-vdW": 0.2, "RPBE": 0.21}}, "rise_of_the_top_from_the_clean_face_eV": {"rev-vdW-DF2": 0.79, "r²SCAN+rVV10": 0.85, "optB88-vdW": 0.81, "RPBE": 0.96, "range": "0.17 eV, 20% of their mean size (0.06 eV without RPBE)", "signs": "agree"}, "rates": {"about": "By transition-state theory, at kT/h over the highest in free energy of the top and the two sides, with no tunnelling, diffusion or count of equivalent paths. Where two fragments meet, a constant is per site, and is to be multiplied by both coverages. The adsorbate's atoms vibrate harmonically on a rigid slab, with imaginary modes and those under 50 cm⁻¹ raised to that, which understates the entropy of what is loosely bound. They leave out the layer's own vibrations and the entropy of its arrangements.", "°C": [200, 300, 400], "forward": {"rev-vdW-DF2_zero_point_change_to_the_top_eV": 0.0, "rev-vdW-DF2_prefactor_over_the_top_at_300_°C_per_s": "1.2e+11", "log10_rate_constant_per_s": {"rev-vdW-DF2": [9.6, 9.8, 10.0], "r²SCAN+rVV10": [8.5, 9.0, 9.2], "optB88-vdW": [7.2, 7.8, 8.3], "RPBE": [5.0, 6.1, 6.8], "range": [4.6, 3.7, 3.2], "range_without_RPBE": [2.4, 2.0, 1.7]}}, "backward": {"rev-vdW-DF2_zero_point_change_to_the_top_eV": 0.0, "rev-vdW-DF2_prefactor_over_the_top_at_300_°C_per_s": "2.2e+11", "log10_rate_constant_per_s": {"rev-vdW-DF2": [-0.4, 1.6, 3.0], "r²SCAN+rVV10": [-1.9, 0.4, 2.0], "optB88-vdW": [-1.5, 0.7, 2.3], "RPBE": [-3.9, -1.2, 0.6], "range": [3.5, 2.8, 2.4], "range_without_RPBE": [1.5, 1.2, 1.0]}}}, "in_rev-vdW-DF2": {"apart": {"SiH3SiH2*": "Si to 1 Si", "SiH2*": "Si to 2 Ru", "SiH3*": "Si to 1 Si"}, "along_the_path": {"before": {"eV_against_the_top_on_the_structures_mesh": -0.11, "parting_Si1–Si4_Å": 2.82, "bonded": "Si to 2 Ru and 2 Si; Si to 1 Ru and 1 Si"}, "top": {"eV_against_the_top_on_the_structures_mesh": 0.0, "parting_Si1–Si4_Å": 3.04, "bonded": "Si to 2 Ru and 1 Si; Si to 1 Ru and 1 Si"}, "after": {"eV_against_the_top_on_the_structures_mesh": -0.36, "parting_Si1–Si4_Å": 3.58, "bonded": "Si to 1 Ru and 1 Si; Si to 1 Ru and 2 Si"}}, "at_the_top": {"bonds_to_the_slab_Å": {"Si1–Ru(s)": [2.36, 3.0], "Si1–Si(l)": [2.49], "Si4–Ru(s)": [2.52], "Si4–Si(l)": [2.77]}, "own_bonds_Å": {"Si1–H2": 1.5, "Si1–H3": 1.49, "Si4–H5": 1.52, "Si4–H6": 1.5, "Si4–H7": 1.51}, "bader_charge_e": 0.27, "bader_charges_e": {"Si1": 1.54, "H2": -0.64, "H3": -0.64, "Si4": 1.95, "H5": -0.65, "H6": -0.64, "H7": -0.64}, "work_function_eV": {"the_layer_alone": 4.81, "with_it": 4.7}, "wavenumbers_cm-1": "13i 126 155 193 235 325 415 490 495 533 548 656 838 876 902 918 1958 1978 2073 2098 2135", "structure_Å": "Si1 0.00 0.00 2.17; H2 -1.11 0.79 2.80; H3 0.51 -0.90 3.24; Si4 0.05 -3.03 2.47; H5 0.01 -4.55 2.42; H6 -0.54 -2.71 3.81; H7 1.53 -2.74 2.61; Ru(s) 0.68 0.26 -0.08; Ru(s) -0.94 -2.16 0.32; Si(l) 2.15 1.24 1.92; Si(l) -2.67 -2.99 1.95"}}, "notes": ["On the clean face, the Si–Si distance is already 2.95 Å in the minimum before the saddle, which is past what counts as a bond. "], "doubts": ["Some of these results are doubtful; see the notes after them."], "notes_on_the_results": {"doubts": ["SiH3SiH2* moves an atom of the slab or the layer by 0.87 Å, so it doesn't simply lie on the face as that was cut.", "In rev-vdW-DF2 2 of 5 starts of SiH3SiH2* didn't stay as they were. The lowest of those became SiH3SiH* + H*, 0.11 eV below the given state, which may be short-lived.", "SiH3SiH2* on the clean face is 0.63 eV higher in rev-vdW-DF2 in the lowest pose found with no bond past the usual limit.", "In rev-vdW-DF2 1 of 6 starts of SiH3SiH2* on the clean face didn't stay as they were. The lowest of those became SiH2SiH2* + H*, 0.37 eV above the given state, which may be short-lived.", "SiH3* has a pose 0.12 eV lower in rev-vdW-DF2 that counts as broken, though its Si–H distance is only 2.13 Å, so its energy depends on where a bond is taken to end.", "In rev-vdW-DF2 2 of 5 starts of SiH3* didn't stay as they were. The lowest of those became SiH2* + H*, 0.12 eV below the given state, which may be short-lived."]}, "run_times": ["a search for a fragment's layers with the learned potential PET-MAD (84 atoms): 1,604 s on 16 vCPUs (AMD EPYC).", "anneals by molecular dynamics, and relaxations with a learned potential, and not DFT (72 atoms): 95 s on one shared H100.", "relaxations with a learned potential, and not DFT (72 atoms): 2 s on one shared H100.", "rev-vdW-DF2 relaxation of a slab in our DFT code, 5 runs (72 atoms): 41 to 70 s each on 16 vCPUs (AMD EPYC, Intel Xeon).", "rev-vdW-DF2 single point on a slab in our DFT code, with a search for lower electronic states, 4 runs (72 to 79 atoms): 14 to 330 s each on 16 vCPUs (AMD EPYC, Intel Xeon).", "a search for a fragment's poses with the learned potential PET-MAD (79 atoms): 277 s on 16 vCPUs (AMD EPYC).", "a search for a step's saddles with the learned potential PET-MAD (79 atoms): 1,371 s on 16 vCPUs (Intel Xeon).", "rev-vdW-DF2 search for a saddle and its ends in our DFT code, with the learned potential PET-MAD choosing the steps (79 atoms): 353 s on 16 vCPUs (AMD EPYC).", "r²SCAN+rVV10 single point on a slab in our DFT code, with a search for lower electronic states, 2 runs (72 to 79 atoms): 118 to 169 s each on 16 vCPUs (AMD EPYC, Intel Xeon).", "optB88-vdW single point on a slab in our DFT code, with a search for lower electronic states, 2 runs (72 to 79 atoms): 27 to 61 s each on 16 vCPUs (AMD EPYC, Intel Xeon).", "RPBE single point on a slab in our DFT code, with a search for lower electronic states, 2 runs (72 to 79 atoms): 28 to 29 s each on 16 vCPUs (AMD EPYC).", "rev-vdW-DF2 force constants of an adsorbate by finite differences in our DFT code, 2 runs (79 atoms): 193 to 382 s each on 16 vCPUs (AMD EPYC)."]}